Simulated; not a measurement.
{"film": "amorphous In–Ga–Zn oxide (In:Ga:Zn = 4:1:1)", "defect": "one added H", "method": "Plane-wave PAW DFT in VASP 6.6.1, with the potentials In_d, Ga_d_GW, Zn, O and H, at 450 eV, in a periodic amorphous cell of about 72 metal atoms, made self-consistent at the one k-point (¼, ¼, ¼). Each run begins with a rough one in PBEsol, which in a charged cell gives a BRMIX warning, as it starts from neutral atoms. Every run is a single point at a structure that r²SCAN relaxed in our DFT code, in a cell that a learned potential had quenched. A defect's structure is a minimum from a search about one site. It needn't be the lowest there, nor its charge the stable one. The cell has one defect for about 100 O, and a uniform background cancels any charge. Its O are matched to the perfect film's by the least movement, which also names any vacant site, and a distance from the defect is from the nearest of that site and its H. r²SCAN and LAK are meta-GGAs, and HSE06 is a screened hybrid. A quadrupole coupling, as NMR sees it, is C_Q = eQV_zz/h, where V_zz is the largest principal value in size of the electric field gradient at the nucleus, with the atoms at rest and no spin. η is that tensor's asymmetry, from 0 to 1, and near 1 the sign of C_Q means little. Q is 2.85783 for ²H, −25.58 for ¹⁷O, 772 for ¹¹⁵In, 107 for ⁷¹Ga and 122 for ⁶⁷Zn, in mb (Pyykkö, Mol. Phys. 116, 1328, 2018), the last good to 8%. The cores are frozen, so their polarisation is left out. The atoms described are any H, any hydroxyl's O, the nearest metal to any H on metal and, where electrons are trapped, the nearby metal or pair of metals whose spheres gain most s electrons in r²SCAN. Beside an H, those must also match the metals that hold the electrons in our DFT code. If that leaves no O or no metal, the most changed one is added, which is that within 4 Å whose 1s level the defect moves most, up or down. In, Ga and Zn count as bonded to O within 2.65, 2.35 and 2.5 Å, and to H within 2.45, 2.2 and 2.25, and H to O within 1.3.", "film's_making": "The film is modelled by 7 cubic, periodic and stoichiometric cells of 174 atoms, with no surface and no hydrogen of their own. A learned potential cooled each from a melt, at 10 K/ps from 1,900 to 700 K, at no pressure. 1 more of this film's cells was dropped for beginning to crystallise. r²SCAN relaxed the cells to zero pressure, though a cube keeps a shear stress of about 1 GPa, and aged them: it put a vacancy (neutral, and +2) or a proton at each O, or a hydride beside each metal atom, relaxed, undid that and relaxed again, and kept any form that was over 0.04 eV lower with no O–O or metal–metal bond. A wider search can still find lower ones. A sputtered or ALD film isn't made so, and its structure may differ.", "known_errors": "Against PySCF's r²SCAN with all electrons in 11 small molecules, the gradients at In, Ga and Zn were on average 10 to 12% too small with the usual potentials, and 2 to 4% with semicore ones, which free the next s and p shells. With either they were about 4% too small at O, and 3% too large at H. In four cells of amorphous InGaZnO₄, semicore potentials raised In's by 10%, Ga's by 9% and Zn's by 4%. No value here is corrected for that. In five defects' cells with the usual potentials, a cutoff of 600 eV or four k-points moved an element's in r²SCAN by under 1% on average. No larger cell was tried, and no second code has repeated a film.", "lab_check": "Against seven measured couplings of Zn, Ga and O in crystalline oxides and hydroxides, r²SCAN's median miss was 20%, which misses our bar of 15%, LAK's 20% and HSE06's 18%. r²SCAN's were 20 to 26% too small at three Ga, 43% at the one Zn, and up to 17% too large at three O. With semicore potentials, which we tried afterwards, its median miss was 18%. We found none at In or H, or in a film.", "series": "Quadrupole couplings: added H atoms in amorphous In–Ga–Zn oxide (In:Ga:Zn = 4:1:1)", "cell": {"name": "cell 5, site 165", "atoms_with_no_defect": "In48 Ga12 Zn12 O102", "side_Å": 13.17, "film's_density_g/cm³": 6.37}, "charge": "−1", "hydrogen_is": "H on metal", "atoms_within_4_Å_of_the_defect_or_described_below,_by_their_numbers_in_this_cell,_xyz_in_Å": "H 174: 0.00 0.00 0.00; In 32: 0.86 -0.90 1.30; O 75: 2.38 -1.55 -0.17; O 76: -1.03 1.89 1.92; O 134: 0.02 -2.90 0.78; O 88: 2.44 1.41 -1.11; In 43: 0.75 1.79 -2.40; O 170: 1.90 0.69 2.46; O 124: -0.81 0.30 -3.07; O 91: -0.40 -1.08 2.99; O 165: -0.28 3.20 -1.17; In 17: -1.85 2.87 0.29; In 33: -1.87 -1.45 -2.54; In 25: 2.81 1.80 0.95; In 3: 1.10 -3.12 -1.12; O 139: -3.06 -1.59 -0.79; In 40: 2.91 -0.54 -2.08; O 116: -3.29 1.60 -0.59; In 36: -1.78 0.50 3.27; O 96: -0.96 -3.20 -1.73; O 89: 1.65 -2.07 -2.83; O 127: 1.58 3.35 1.47; In 2: -2.15 -3.36 0.09", "about_this_form": ["This form came from a search for H on metal, which usually isn't the lowest at this charge: in r²SCAN a hydroxyl beside a metal–metal bond is often lower."], "nuclei": [{"nucleus": "²H of atom 174", "is": "an H on metal", "neighbours_(and_how_many_O_each_metal_has)": "In at 1.80 Å (4 O); nearest O at 2.85 and 2.88 Å", "C_Q_MHz": {"r²SCAN": 0.049, "LAK": 0.051, "HSE06": 0.05}, "η": {"r²SCAN": 0.01, "LAK": 0.01, "HSE06": 0.02}}, {"nucleus": "¹⁷O of atom 75", "is": "the most changed O within 4 Å", "neighbours_(and_how_many_O_each_metal_has)": "In at 2.19 Å (6 O), In at 2.21 Å (4 O), In at 2.23 Å (6 O), In at 2.23 Å (6 O)", "from_the_defect_Å": 2.85, "in_the_perfect_film": "In at 2.15 Å (5 O), In at 2.24 Å (6 O), In at 2.26 Å (6 O), In at 2.28 Å (6 O)", "moved_from_there_Å": 0.11, "in_the_perfect_film_in_r²SCAN": {"C_Q_MHz": 1.99, "η": 0.52}, "C_Q_MHz": {"r²SCAN": 1.72, "LAK": 1.53, "HSE06": 1.91}, "η": {"r²SCAN": 0.48, "LAK": 0.52, "HSE06": 0.44}}, {"nucleus": "¹¹⁵In of atom 32", "is": "the nearest metal to an H on metal", "neighbours": "O at 2.11, 2.21, 2.22 and 2.23 Å; H at 1.80 Å; nearest metal In at 3.29 Å", "from_the_defect_Å": 1.8, "in_the_perfect_film": "O at 2.08, 2.15, 2.16, 2.17 and 2.17 Å; nearest metal Ga at 3.22 Å", "moved_from_there_Å": 0.68, "in_the_perfect_film_in_r²SCAN": {"C_Q_MHz": 371, "η": 0.16}, "C_Q_MHz": {"r²SCAN": -168, "LAK": -166, "HSE06": -176}, "η": {"r²SCAN": 0.13, "LAK": 0.13, "HSE06": 0.13}}], "other_atoms_within_4_Å": {"columns": "the atom (and its neighbours), its distance from the defect in Å, C_Q in MHz in the perfect film in r²SCAN, the same here in r²SCAN, LAK and HSE06, and η here in r²SCAN", "rows": ["O 76 (In3) 2.88 4.46 5.13 4.76 5.39 0.51", "O 134 (In4) 3.00 1.51 1.41 1.42 1.43 0.27", "O 88 (In4, was In3) 3.03 3.25 3.12 2.89 3.28 0.56", "In 43 (6 O) 3.09 243 258 256 271 0.45", "O 170 (In2Ga) 3.18 3.15 -2.32 -2.26 2.41 0.97", "O 124 (In4) 3.19 2.67 -2.68 2.49 -2.87 0.98", "O 91 (In2Ga) 3.20 5.45 5.13 4.70 5.41 0.62", "O 165 (In4) 3.42 3.34 3.58 3.30 3.81 0.14", "In 17 (6 O) 3.43 185 193 191 201 0.33", "In 33 (5 O, was 6 O) 3.47 199 210 207 221 0.47", "In 25 (5 O) 3.47 248 268 264 282 0.16", "In 3 (6 O) 3.49 -211 -198 -197 -208 0.76", "O 139 (In3Ga, was In3) 3.54 3.08 2.68 2.39 2.90 0.58", "In 40 (6 O) 3.62 178 -190 -188 -199 0.80", "O 116 (In4) 3.71 -3.38 -3.41 -3.14 -3.61 0.56", "In 36 (6 O) 3.75 -122 -124 -124 -132 0.68", "O 96 (In3Zn) 3.76 -2.63 -2.95 -2.85 -2.97 0.53", "O 89 (In3Zn) 3.87 1.94 -1.80 -1.67 -1.95 0.91", "O 127 (In3) 3.98 5.24 5.11 4.65 5.43 0.29", "In 2 (6 O) 3.99 268 226 223 238 0.32"]}, "run_times": ["r²SCAN ground state, with core levels and field gradients, in VASP, 2 runs (174 to 175 atoms): 583 to 673 s each on 16 vCPUs (AMD EPYC, Intel Xeon).", "LAK ground state, with core levels and field gradients, in VASP (175 atoms): 739 s on 16 vCPUs (Intel Xeon).", "HSE06 ground state, with core levels and field gradients, in VASP (175 atoms): 3,084 s on 16 vCPUs (Intel Xeon)."]}